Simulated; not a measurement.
{"formula": "Ba2CdAmO6", "space_group": "Fm-3m", "property": "refractive index and optical absorption", "method": {"name": "r²SCAN by independent particles, moved to HSE06's gap, without excitons, local fields, phonons or spin–orbit coupling", "program": "dft", "known_error": "We have no test on magnets, and in our tests on 54 other crystals with direct gaps over 1.2 eV, it missed the refractive index measured below the gap by 3% on average."}, "notes": ["Spin–orbit coupling, which is left out, splits a partly filled f shell, and may change the gap and this spectrum markedly.", "The onsets share the error of HSE06's gap. We have no test on such magnets, and in our tests on four magnetic dioxides of actinides HSE06 missed the measured gap by 0.3 eV on average.", "The remaining notes are on the crystal's structure and ground state.", "Nearly all the compounds of Am from which the hull is built are copies of like elements' compounds, so a missing competing phase is likelier than usual.", "A partly filled 5f shell has several states in r²SCAN, and a calculation can end in one that is up to 0.1 eV per atom above the lowest, with another gap and another ranking of the magnetic orders. In our tests against measurement, r²SCAN bound trivalent americium too weakly, by about 0.8 eV for each Am atom, and tetravalent by 0.4. So it can make americium divalent where it really isn't.", "r²SCAN puts the filled 5f levels of americium too high and the empty ones too low, so the real gap may be much wider than r²SCAN's, as it was by 1.5 to 2 eV in our tests of three dioxides.", "With spin–orbit coupling a gap in r²SCAN is usually too narrow, so it needn't be nearer the real one than the gap without.", "r²SCAN can choose the wrong magnetic order, or give one to a crystal that really has none."], "caution": "Some of these results are doubtful; see the notes after them.", "structure": {"cell": {"a": 8.578}, "sites": [["Ba", "8c", 0.25, 0.25, 0.25], ["Cd", "4a", 0, 0, 0], ["Am", "4b", 0.5, 0.5, 0.5], ["O", "24e", 0.2607, 0, 0]], "relaxed_in": "r²SCAN", "starting_structure": "a guess, made by putting other elements into another crystal's structure, with its cell estimated from like compounds, by learned potentials and a fit to DFT's volumes"}, "values": {"refractive_index_at_long_wavelengths": 2.19, "electronic_permittivity": 4.79, "refractive_index_at_589_nm": 2.29, "abbe_number": null, "onset_of_direct_absorption_at_1_per_μm_eV": 2.94, "onset_above_band_gap_eV": 0.57, "onset_of_direct_absorption_at_10_per_μm_eV": 3.21, "direct_absorption_at_589_nm_per_μm": 0, "efficiency_of_an_ideal_solar_cell_0.5_μm_thick_by_direct_absorption_percent": 4.7}, "ground_state": {"method": "r²SCAN", "program": "dft", "energy_above_hull_meV_per_atom": 0, "magnetic_order": "antiferromagnetic"}, "notes_on_the_results": {"notes": ["Every transition is moved up by 1.76 eV, which makes the least direct gap 2.41 eV, as in HSE06. The band gap in HSE06 is 2.37 eV, and without phonons nothing is absorbed between the two.", "The transition across r²SCAN's least direct gap is forbidden or nearly so: its Kane energy 2|p|²/m is under 0.01 eV. No transition at that point up to 3.0 eV higher has a mean Kane energy of 1 eV.", "Direct absorption that is under 1 per μm, but can still matter in a thick piece, begins at the least direct gap of 2.41 eV.", "The polarisations' onsets lie close together: their spread, from where one reaches 1 per μm to where all do, is 0.01 eV.", "Up to 9 eV, the mean ε₂, smoothed by 0.1 eV, has peaks of 1.2 at 3.2 eV, 5.4 at 5.1 eV, 4.8 at 6.0 eV and 3.3 at 7.2 eV.", "The mean index rises by 0.0941 from 656 to 486 nm, for an Abbe number of 13.7, which doesn't count, since the crystal absorbs at or near those wavelengths.", "Sunlight (AM1.5G) offers 7.9 mA/cm² above the band gap of 2.37 eV, of which a film 500 nm thick on a mirror, with no reflection at its front, absorbs 2.5. With only the radiative loss of a perfect absorber with that gap, a film's efficiency would be 4.7%. That is as uncertain as the absorption near the edge.", "The shift exceeds the gap that it corrects, so the strength of the absorption near the edge is uncertain. Where that absorption is strong, the index is uncertain too, even at long wavelengths. In a magnet one shift for all transitions is crude, and those within an ion's own shell, which colour many such crystals, are missing. Its magnetic order, with its orbitals, has less symmetry than the given structure, and so adds to any difference between polarisations. Domains, or warmth, would average that part out. With Am, spin–orbit coupling could lower the edge by anything from almost nothing to about 1.2 eV, and no value from this spectrum is corrected for that. If p, d or f levels of Am form a band edge, spin–orbit coupling mixes them, which can brighten a weak or forbidden transition, though not one that parity forbids. r²SCAN misplaces the f levels of Am, so the transitions from or to them are unreliable.", "The order of its spins splits polarisations that the given structure makes alike, so the spread of the onsets is unsure, and the birefringence may owe something to that order.", "The remaining notes are on the crystal's structure and ground state.", "The ground state's moments on americium are the spins alone, without the orbital moments that spin–orbit coupling brings. The real moments on americium, and their order, may be quite different, or they may vanish.", "A distortion to a lower symmetry strains the crystal by up to 0.7% and shifts atoms by up to 0.05 Å, which is averaged out in the structure that is given."]}, "run_times": {"this_property": ["HSE06 single point, 2 runs (20 atoms, 32 k-points, spin-polarised): 3.9 to 4.8 min each on 16 vCPUs (Intel Xeon).", "PBEsol+U single point, 2 runs (20 atoms, 8 k-points, spin-polarised): 15 to 23 s each on 4 vCPUs (Intel Xeon).", "PBEsol+U search for the lowest filling of the orbitals (20 atoms, 8 k-points, spin-polarised, light settings): 58 s on 4 vCPUs (Intel Xeon).", "r²SCAN single point with independent-particle optics (20 atoms, 108 k-points, 110 empty bands, k·p interpolation between the k-points, spin-polarised): 47 min on 4 vCPUs (Intel Xeon).", "r²SCAN single point with independent-particle optics (20 atoms, 108 k-points, 1 k-point for the optics, 71 empty bands, spin-polarised): 43 s on 16 vCPUs (Intel Xeon).", "Together these used 5.8 vCPU-hours."]}}